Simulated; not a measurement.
{"formula": "Zr4Fe2N", "space_group": "Fd-3m", "property": "relaxed structure and formation energy", "method": {"name": "r²SCAN", "program": "dft", "known_error": "On magnetic metals in our tests, it missed measured formation enthalpies by 0.08 eV per atom and volumes by 2% on average. Its competing phases and elements may have used one too. Put on one zero, their energies agreed within 0.13 meV per atom in nine of ten, but about one magnetic run in fifty ended in another state."}, "notes": ["A learned potential took the relaxation's first steps, and DFT finished it. No distortion of lower symmetry was looked for, except any that an order of spins or orbitals brings, so the crystal may be unstable against one.", "The hull is built from a list of measured and predicted phases of these elements, in the same method. Most of those were relaxed by a learned potential and then loosely by DFT, which in a few left the potential's cell as it was.", "In our tests the cohesive energies of 22 transition metals missed by 0.4 eV per atom on average, and a compound carries its elements' errors in proportion.", "The states at the Fermi level are averaged over about 0.1 eV.", "A label such as Zr1 counts that element's sites, in the structure's order.", "Our list of phases has no other structure of this formula, so none was compared.", "r²SCAN can give a metal moments that are too large, or that the real one lacks, and can choose the wrong order."], "caution": "Some of these results are doubtful; see the notes after them.", "structure": {"origin_choice": 2, "cell": {"a": 12.255}, "sites": [["Zr", "16c", 0, 0, 0], ["Zr", "48f", 0.441, 0.125, 0.125], ["Fe", "32e", 0.2064, 0.2064, 0.2064], ["N", "16d", 0.5, 0.5, 0.5]], "relaxed_in": "r²SCAN", "before_relaxation": {"source": "a calculated one from the Materials Project", "space_group": "Fd-3m", "origin_choice": 2, "cell": {"a": 12.206}, "sites": [["Zr", "16c", 0, 0, 0], ["Zr", "48f", 0.4397, 0.125, 0.125], ["Fe", "32e", 0.2092, 0.2092, 0.2092], ["N", "16d", 0.5, 0.5, 0.5]]}}, "values": {"formation_energy_eV_per_atom": -0.622, "energy_above_hull_meV_per_atom": 55, "cohesive_energy_eV_per_atom": 5.89, "band_gap_eV": 0.0, "states_at_fermi_level_per_eV_per_atom": 0.72, "unenhanced_sommerfeld_coefficient_mJ_per_K2_per_mol_of_atoms": 1.71, "density_g_per_cm3": 7.08, "volume_Å3_per_atom": 16.43, "magnetic_order": "antiferromagnetic", "kind_of_order_is_decided_in_this_method": true, "net_moment_μB_per_formula_unit": 0.0, "dimensions_of_bonding": 3, "is_polar": false, "nearest_neighbours_Å": {"Zr–N": 2.28, "Zr–Fe": 2.64}, "neighbours": {"Zr1": "6 Fe at 2.64 Å and 6 Zr at 3.19 Å [icosahedron]", "Zr2": "2 N at 2.28 Å (143° apart), 4 Fe (2 at 2.93 and 2 at 3.20 Å) and 10 Zr (6 at 3.19 and 4 at 3.27 Å)", "Fe": "9 Zr (3 at 2.64, 3 at 2.93 and 3 at 3.20 Å) and 3 Fe at 2.82 Å", "N": "6 Zr at 2.28 Å [NZr₆ octahedron]"}, "lowest_mixture_of_other_formulas": [{"formula": "ZrFe2", "space_group": "Fd-3m", "share_of_atoms": 0.429, "formation_energy_eV_per_atom": -0.199, "structure_is_from": "the Materials Project"}, {"formula": "Zr4N", "space_group": "Cmce", "share_of_atoms": 0.357, "formation_energy_eV_per_atom": -0.83, "structure_is_from": "Alexandria"}, {"formula": "Zr2N", "space_group": "P4_2/mnm", "share_of_atoms": 0.214, "formation_energy_eV_per_atom": -1.38, "structure_is_from": "the Materials Project"}], "energy_above_that_mixture_meV_per_atom": 55}, "notes_on_the_results": {"notes": ["The formation energy is relative to ω-Zr (lower in r²SCAN than its usual form), ferromagnetic bcc Fe and N₂ molecules.", "The relaxed crystal is itself among the listed phases, one from the Materials Project, and the Materials Project or the COD lists a sample in its space group.", "In its magnetic order, a distortion strains the crystal by up to 0.3% and shifts atoms by up to 0.03 Å, which is averaged out in the structure that is given."]}, "run_times": {"relaxation_and_ground_state": ["The learned potential PET-OMat, first guess at the structure, which DFT may not use (28 atoms): 10 s on 4 vCPUs (AMD EPYC).", "r²SCAN single point, 4 runs (28 atoms, spin-polarised): from 65 s (3×3×3 k-mesh) to 3.5 min (5×5×5 k-mesh, light settings) on 4 vCPUs (Intel Xeon), summing to 9.8 min.", "r²SCAN relaxation (28 atoms, 5×5×5 k-mesh, spin-polarised, 6 steps): 2.0 min on 4 vCPUs (Intel Xeon Platinum 8488C).", "r²SCAN relaxation (56 atoms, 75 k-points, spin-polarised, 5 steps): 4.7 min on 16 vCPUs (Intel Xeon Platinum 8488C).", "r²SCAN single point, 15 runs (light settings): from 17 s (28 atoms, 5×5×5 k-mesh) to 4.4 min (56 atoms, 64 k-points, spin-polarised) on 4 vCPUs, summing to 33 min.", "r²SCAN single point, 4 runs (spin-polarised): from 3 s (28 atoms, 5×5×5 k-mesh, light settings) to 5 s (56 atoms, 64 k-points, light settings) on one H100 GPU, summing to 15 s.", "r²SCAN single point, 9 runs (spin-polarised): from 36 s (56 atoms, 64 k-points, light settings) to 2.5 min (28 atoms, 5×5×5 k-mesh, light settings) on 16 vCPUs, summing to 12 min.", "r²SCAN single point with band energies (56 atoms, 96 k-points, bands at 72 k-points, spin-polarised): 10 min on 16 vCPUs (AMD EPYC).", "Together these used 10 vCPU-hours and 15 s of an H100."]}}